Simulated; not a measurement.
{"formula": "Tl3PS4", "space_group": "Pnma", "property": "an insulator's quasiparticle gap, as photoemission measures it", "method": {"name": "a repeat of G₀W₀, starting from the crystal as relaxed in r²SCAN+rVV10", "program": "VASP 6.6.1", "settings": {"start": "r²SCAN"}, "as_run": ["VASP couldn't repeat G₀W₀ from r²SCAN. Its runs for the basis gave no result. GW on this cell needed more memory than we give it."], "the_first_calculation_in_general": "One step of many-body perturbation theory corrects a starting functional's band edges for screened exchange and correlation. Excitons, phonons and spin–orbit coupling, which usually lower absorption edges, are left out. Started from r²SCAN it averaged 0.1 eV above 24 simple solids' measured gaps, and started from HSE06 0.3, scattering by 0.2. From r²SCAN, shallow filled d levels left gaps too narrow, by 1.4 eV in CuCl and 0.5 in ZnO, probably partly because our basis is incomplete. Our DFT code calculates the quasiparticle levels. Our own scripts extrapolate them in plane waves and k-points, interpolate the corrections onto the crystal's denser bands, and for heavy atoms may estimate spin–orbit coupling from its effect in r²SCAN."}, "structure": {"cell": {"a": 8.758, "b": 10.754, "c": 8.992}, "sites": [["Tl", "4c", 0.1172, 0.25, 0.1114], ["Tl", "8d", 0.0571, 0.5474, 0.3029], ["P", "4c", 0.2222, 0.25, 0.5284], ["S", "4c", 0.0068, 0.25, 0.4396], ["S", "4c", 0.2003, 0.25, 0.7576], ["S", "8d", 0.161, 0.5939, 0.9659]], "relaxed_in": "r²SCAN+rVV10", "starting_structure": "a measured one from the Crystallography Open Database"}, "values": {}, "notes_on_the_results": {"notes": ["VASP couldn't repeat G₀W₀ from r²SCAN. Its runs for the basis gave no result. GW on this cell needed more memory than we give it.", "On its main run's k-points VASP gives 3.00 eV and our DFT code 3.02. VASP's figure is set aside, since the two codes' PAW files differ in so small a basis."]}, "run_times": {"this_calculation": ["VASP, G₀W₀@r²SCAN quasiparticle energies with their ground state, 2 runs (32 atoms, 1 k-point): 22 min (2,280 bands, 105 eV screening cutoff) and 29 min (2,100 bands, 100 eV screening cutoff) on 60 vCPUs (AMD EPYC).", "VASP, G₀W₀@r²SCAN quasiparticle energies with their ground state, out of memory (32 atoms, 1 k-point, 165 eV screening cutoff): 93 s on 60 vCPUs (AMD EPYC).", "Together these used 52 vCPU-hours."]}}